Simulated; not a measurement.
{"material": "amorphous SiO₂/largely crystalline HfO₂ with an oxide layer of 75% Ba and 25% Ta", "family": "dipole layers between amorphous silica and largely crystalline hafnia", "design": {"dopant": "Ta", "codopant": "Ba", "share": 75}, "added_cations_1e14_per_cm2": {"Ba": 5.44, "Ta": 1.81}, "method": "Learned potentials made this structure. NEP89 quenched the two films, and PET-MAD relaxed them, and then, with every mass set to 25 u, melted the middle of the stack at 5000 K, held it at 3200 K for 4.5 ps, cooled it to 1400 K in 9 ps and then to 100 K, and relaxed it. r²SCAN at 500 eV (PAW, Γ point, dipole correction) then relaxed it for up to 12 steps, towards 0.12 eV/Å. Atoms tagged 0 stayed where the potentials put them, and those tagged 2 moved as one body. The undoped stacks' and crystalline oxides' values were calculated beforehand in the DFT code, with the same PAW files. A threshold shift is the vacuum step of a blank, which is the same stack with a layer of HfO₂, less this stack's.", "check_against_measurements": "This method missed its check: for six elements, differences between mean shifts were 0.32 V off, where 0.25 was allowed and predicting no change gives 0.44. That supports a large change's direction, and not its size. The other quantities are unchecked. No measured shift was compared for Ba.", "limits": "There is no silicon channel, gate metal or fixed charge, and the layer was put at the interface by hand. The potentials have no explicit long-range electrostatics. PET-MAD's energies favour large dipoles more than r²SCAN's do, so it probably exaggerates differences between layers. The slab's free faces can set its gap. The melt's height is fixed by an assumed volume for each oxide, which the added thickness mostly repeats.", "note": "This is one small glass. Its step scatters from glass to glass by 0.6 to 1.2 V, depending on the layer, so only the mean of many is a prediction. A state's shares are as the DFT code divides it among the atoms, and another division would give other shares.", "zero_of_the_shifts": "The blank only adds HfO₂ to HfO₂, which should shift nothing, yet its vacuum step lies 0.26 ± 0.05 V from that of the stack with no layer, for an unknown cause. So the zero of these shifts is unsure by about that much, and those from the blank were mostly more negative than the measured ones.", "threshold_shift_of_all_cells_V": {"mean": -1.09, "standard_error": 0.079, "cells": 127, "mean_from_the_stack_with_no_layer": -0.825}, "r2SCAN": {"vacuum_step_hafnia_less_silica_eV": 0.139, "slab_gap_eV": 3.977, "highest_filled_state_shares": {"O": 0.95, "Si": 0.0, "Hf": 0.05, "Ba": 0.0, "Ta": 0.0}, "lowest_empty_state_shares": {"O": 0.64, "Si": 0.15, "Hf": 0.05, "Ba": 0.12, "Ta": 0.04}, "threshold_shift_V": -1.107, "largest_force_left_eV_per_angstrom": 1.398, "dopants": {"Ba": {"effective_coordination_number": 5.93, "oxygen_bond_angstrom": 2.747, "share_of_its_oxygens_on_Si": 0.34, "share_of_its_oxygens_on_Hf": 0.62}, "Ta": {"effective_coordination_number": 3.86, "oxygen_bond_angstrom": 1.859, "share_of_its_oxygens_on_Si": 0.12, "share_of_its_oxygens_on_Hf": 0.62}}, "Si_O_Si_bridges": 46, "oxygens_on_one_Si": 5, "O_O_bonds": 0}, "structure_from_the_learned_potentials": {"cell_angstrom": [10.5, 10.5, 30.0], "elements": "O O O Si O O Si O O Si Si Si O O Si Si O Si O Si O Si Si Si O O Si O Si O O O Si Si O O Si O O Si O O Si O O O O O O O O O O Si O Si Si O O Si O O O O O O O O Si O O O O Hf Hf O O O O O O O O Hf Hf O O Hf O O O Hf O O O O Hf Hf O O O O Hf O Hf O O O Hf O Hf Hf O O O O O Hf Hf Hf O O O Hf Hf O O Hf O Hf O O O Hf O Hf O O O O Hf O Hf O Ba O O O Ba Ba O O O O Ta O Ba O O O Ba Ta Ba", "tags": "0110111100111100010000100000110111010111101111010000110011100111100010102121122122212112121111111122221112222122121112211221221112222211211222111111111111111111111", "positions_angstrom": [[9.99, 1.163, 5.47], [7.566, 5.991, 13.036], [4.956, 0.599, 13.141], [6.334, 0.602, 7.26], [10.208, 8.249, 9.427], [7.283, 1.226, 11.241], [6.494, 2.682, 11.215], [1.286, 0.632, 9.446], [8.33, 4.993, 7.962], [7.31, 4.896, 9.227], [0.063, 1.658, 9.312], [4.377, 8.722, 9.976], [8.254, 9.389, 10.784], [0.146, 2.786, 10.473], [10.016, 8.405, 7.851], [2.273, 7.023, 7.08], [2.165, 5.665, 6.182], [8.447, 6.072, 11.682], [5.89, 4.426, 8.546], [10.462, 2.546, 6.259], [2.137, 4.033, 8.251], [7.879, 7.685, 6.037], [2.847, 4.815, 12.187], [8.198, 4.75, 6.346], [9.816, 9.944, 7.35], [5.176, 10.099, 6.708], [4.969, 8.501, 6.93], [7.59, 0.715, 6.241], [6.318, 4.936, 13.382], [7.577, 6.106, 10.284], [8.616, 7.689, 7.474], [3.422, 3.791, 13.289], [0.227, 4.256, 11.09], [9.744, 8.699, 10.897], [2.608, 6.528, 8.605], [7.395, 3.524, 10.15], [9.007, 10.452, 6.025], [1.28, 4.218, 12.321], [3.211, 4.721, 10.594], [7.814, 0.267, 10.015], [0.558, 9.529, 11.43], [3.49, 7.952, 6.485], [4.2, 7.106, 12.643], [9.168, 9.957, 13.798], [9.204, 0.901, 9.601], [6.644, 3.508, 12.616], [8.546, 9.016, 5.273], [9.323, 4.714, 11.7], [6.987, 0.029, 8.625], [0.841, 7.789, 7.129], [8.214, 6.169, 5.503], [1.482, 3.083, 5.898], [4.616, 7.612, 11.12], [4.446, 0.754, 11.655], [6.249, 7.796, 6.192], [5.566, 3.624, 7.147], [2.237, 5.176, 9.377], [4.399, 8.15, 13.792], [2.809, 0.566, 11.56], [2.477, 4.132, 6.666], [10.492, 2.224, 7.842], [4.96, 2.202, 10.982], [5.045, 10.098, 10.584], [2.767, 9.037, 9.882], [2.706, 6.402, 12.55], [5.664, 2.043, 7.46], [4.088, 3.887, 6.519], [4.992, 8.235, 8.519], [1.858, 10.17, 10.607], [6.736, 4.058, 6.099], [0.742, 5.341, 10.016], [9.41, 3.754, 5.916], [3.534, 0.394, 22.713], [7.176, 1.483, 17.094], [2.122, 5.65, 23.198], [3.076, 10.461, 18.785], [2.285, 9.092, 20.949], [8.742, 2.152, 24.678], [8.744, 9.148, 24.679], [2.181, 5.746, 21.005], [1.007, 0.401, 22.913], [6.258, 3.902, 22.913], [0.685, 9.152, 24.725], [7.446, 0.574, 20.149], [10.038, 0.4, 24.305], [1.379, 1.609, 14.125], [0.075, 7.691, 19.614], [2.123, 9.15, 23.198], [5.458, 2.444, 16.917], [8.743, 5.652, 24.68], [10.058, 2.629, 20.62], [8.357, 3.837, 20.233], [7.296, 2.349, 21.173], [6.391, 10.28, 16.022], [7.74, 5.714, 21.038], [1.587, 3.59, 18.907], [6.017, 6.153, 18.789], [7.014, 8.67, 17.11], [8.786, 7.395, 22.721], [3.493, 9.148, 24.671], [8.786, 0.396, 22.722], [0.684, 2.151, 24.726], [3.627, 7.318, 20.728], [5.03, 5.959, 20.439], [3.101, 6.871, 16.916], [6.259, 0.403, 22.913], [3.533, 3.898, 22.715], [1.005, 3.9, 22.91], [4.786, 7.4, 24.3], [0.459, 0.395, 18.898], [7.374, 9.152, 23.206], [2.121, 2.152, 23.198], [7.849, 9.178, 20.987], [5.932, 2.151, 24.726], [5.529, 0.941, 19.947], [7.034, 4.5, 18.713], [8.094, 2.114, 18.854], [4.786, 0.4, 24.298], [10.038, 3.9, 24.304], [1.56, 9.162, 18.801], [2.414, 1.803, 20.951], [1.008, 7.4, 22.912], [6.259, 7.402, 22.915], [1.091, 5.697, 19.247], [4.786, 3.9, 24.299], [5.933, 5.65, 24.727], [4.392, 5.17, 17.841], [4.6, 4.133, 16.155], [1.329, 5.966, 17.304], [7.373, 2.152, 23.205], [3.491, 2.149, 24.669], [3.493, 5.652, 24.67], [0.686, 5.649, 24.725], [10.038, 7.4, 24.304], [4.922, 8.808, 20.52], [8.737, 7.439, 20.479], [3.535, 7.396, 22.714], [7.604, 7.427, 18.787], [7.62, 10.212, 18.3], [8.783, 3.899, 22.722], [7.373, 5.651, 23.207], [5.932, 9.153, 24.726], [3.91, 10.468, 20.577], [3.386, 5.623, 15.44], [4.483, 3.457, 20.252], [5.284, 7.57, 17.332], [8.226, 7.776, 15.92], [3.0, 2.896, 15.948], [9.278, 1.838, 13.661], [6.822, 9.249, 13.466], [0.312, 4.131, 14.918], [2.712, 7.318, 18.944], [9.42, 7.381, 11.823], [2.036, 8.687, 16.819], [0.995, 2.028, 19.726], [5.086, 5.7, 12.677], [10.482, 8.3, 14.684], [6.185, 4.688, 14.953], [8.346, 2.402, 15.918], [9.712, 5.116, 19.331], [9.014, 4.873, 16.598], [1.878, 3.296, 14.489], [3.807, 0.298, 15.589]]}, "structure_after_r2SCAN": {"cell_angstrom": [10.5, 10.5, 30.0], "elements": "O O O Si O O Si O O Si Si Si O O Si Si O Si O Si O Si Si Si O O Si O Si O O O Si Si O O Si O O Si O O Si O O O O O O O O O O Si O Si Si O O Si O O O O O O O O Si O O O O Hf Hf O O O O O O O O Hf Hf O O Hf O O O Hf O O O O Hf Hf O O O O Hf O Hf O O O Hf O Hf Hf O O O O O Hf Hf Hf O O O Hf Hf O O Hf O Hf O O O Hf O Hf O O O O Hf O Hf O Ba O O O Ba Ba O O O O Ta O Ba O O O Ba Ta Ba", "tags": "0110111100111100010000100000110111010111101111010000110011100111100010102121122122212112121111111122221112222122121112211221221112222211211222111111111111111111111", "positions_angstrom": [[9.99, 1.163, 5.47], [7.696, 5.941, 12.98], [5.0, 0.507, 13.034], [6.334, 0.602, 7.26], [10.158, 8.423, 9.465], [7.4, 1.158, 11.218], [6.628, 2.618, 11.132], [1.403, 0.606, 9.271], [8.33, 4.993, 7.962], [7.31, 4.896, 9.227], [0.11, 1.553, 9.263], [4.456, 8.696, 9.982], [8.051, 9.153, 10.559], [0.204, 2.669, 10.452], [10.016, 8.405, 7.851], [2.273, 7.023, 7.08], [2.165, 5.665, 6.182], [8.574, 6.003, 11.614], [5.89, 4.426, 8.546], [10.462, 2.546, 6.259], [2.137, 4.033, 8.251], [7.879, 7.685, 6.037], [2.921, 4.664, 12.088], [8.198, 4.75, 6.346], [9.816, 9.944, 7.35], [5.176, 10.099, 6.708], [4.969, 8.501, 6.93], [7.59, 0.715, 6.241], [6.469, 4.875, 13.291], [7.572, 6.056, 10.312], [8.616, 7.689, 7.474], [3.534, 3.523, 13.025], [0.279, 4.155, 11.035], [9.714, 8.84, 11.107], [2.608, 6.528, 8.605], [7.485, 3.464, 10.047], [9.007, 10.452, 6.025], [1.351, 4.093, 12.251], [3.29, 4.696, 10.509], [7.851, 0.143, 9.974], [0.822, 9.478, 11.322], [3.49, 7.952, 6.485], [4.238, 6.964, 12.668], [9.416, 9.435, 12.743], [9.318, 0.719, 9.681], [6.769, 3.46, 12.518], [8.546, 9.016, 5.273], [9.37, 4.583, 11.656], [6.987, 0.029, 8.625], [0.841, 7.789, 7.129], [8.214, 6.169, 5.503], [1.482, 3.083, 5.898], [4.66, 7.65, 11.219], [4.536, 0.749, 11.543], [6.249, 7.796, 6.192], [5.566, 3.624, 7.147], [2.255, 5.174, 9.36], [4.377, 7.893, 13.944], [2.927, 0.62, 11.34], [2.477, 4.132, 6.666], [10.492, 2.224, 7.842], [5.097, 2.165, 10.878], [5.172, 10.052, 10.553], [2.892, 9.018, 9.758], [2.77, 6.238, 12.527], [5.664, 2.043, 7.46], [4.088, 3.887, 6.519], [4.992, 8.235, 8.519], [1.978, 10.154, 10.445], [6.736, 4.058, 6.099], [0.769, 5.287, 10.012], [9.41, 3.754, 5.916], [3.757, 0.138, 22.134], [7.381, 1.216, 16.678], [2.344, 5.394, 22.619], [3.367, 10.173, 18.208], [2.535, 8.845, 20.382], [8.965, 1.896, 24.099], [8.967, 8.892, 24.1], [2.387, 5.511, 20.439], [1.229, 0.145, 22.334], [6.48, 3.646, 22.334], [0.907, 8.896, 24.146], [7.81, 0.286, 19.665], [10.261, 0.144, 23.726], [1.605, 1.286, 13.882], [0.34, 7.503, 19.067], [2.345, 8.894, 22.619], [5.662, 2.175, 16.659], [8.966, 5.396, 24.101], [10.328, 2.349, 20.142], [8.643, 3.564, 19.742], [7.502, 2.108, 20.602], [6.628, 10.067, 15.61], [7.901, 5.455, 20.475], [1.678, 3.406, 18.323], [6.29, 5.885, 18.36], [7.287, 8.421, 16.662], [9.008, 7.139, 22.142], [3.715, 8.892, 24.092], [9.009, 0.14, 22.143], [0.906, 1.895, 24.147], [3.862, 7.03, 20.172], [5.256, 5.667, 19.983], [3.374, 6.69, 16.365], [6.481, 0.147, 22.334], [3.755, 3.642, 22.136], [1.227, 3.644, 22.331], [5.008, 7.144, 23.721], [0.714, 0.168, 18.334], [7.597, 8.896, 22.627], [2.343, 1.896, 22.618], [8.111, 8.872, 20.429], [6.154, 1.895, 24.147], [5.878, 0.582, 19.397], [7.281, 4.215, 18.21], [8.454, 1.875, 18.348], [5.008, 0.144, 23.719], [10.261, 3.644, 23.725], [1.776, 8.911, 18.295], [2.678, 1.579, 20.341], [1.23, 7.144, 22.333], [6.482, 7.146, 22.336], [1.336, 5.491, 18.676], [5.008, 3.644, 23.72], [6.155, 5.394, 24.148], [4.596, 4.917, 17.473], [4.76, 3.812, 15.882], [1.52, 5.83, 16.745], [7.595, 1.896, 22.626], [3.713, 1.893, 24.089], [3.715, 5.396, 24.091], [0.908, 5.393, 24.146], [10.26, 7.144, 23.725], [5.167, 8.501, 19.918], [9.024, 7.116, 19.937], [3.757, 7.14, 22.134], [7.894, 7.13, 18.242], [7.967, 9.94, 17.809], [9.006, 3.643, 22.143], [7.596, 5.395, 22.628], [6.155, 8.897, 24.147], [4.205, 10.18, 19.992], [3.495, 5.202, 15.07], [4.887, 3.137, 19.783], [5.562, 7.269, 16.867], [8.64, 7.794, 15.463], [3.157, 2.565, 15.76], [9.572, 1.499, 13.263], [6.825, 9.122, 13.089], [0.393, 3.652, 14.684], [2.966, 7.08, 18.367], [9.608, 7.22, 11.672], [2.206, 8.458, 16.292], [1.235, 1.807, 19.152], [5.198, 5.624, 12.64], [10.856, 7.982, 14.218], [6.379, 4.572, 14.853], [8.455, 2.075, 15.366], [9.93, 5.015, 18.949], [9.149, 4.593, 16.18], [2.052, 2.985, 14.316], [3.956, -0.003, 15.439]]}, "run_times": ["melt and quench of 2 cells with the learned potential PET-MAD, 64 runs (163 atoms): 2,052 to 5,131 s each on 4 vCPUs (AMD EPYC, Intel Xeon).", "r²SCAN relaxation, 128 runs (163 atoms): 124 to 1,197 s each on 16 vCPUs (AMD EPYC, Intel Xeon).", "HSE06 single point, 4 runs (163 atoms): 412 to 1,347 s each on 16 vCPUs (AMD EPYC, Intel Xeon)."]}